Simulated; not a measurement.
{"material": "amorphous SiO₂/largely crystalline HfO₂ with an oxide layer of 50% B and 50% Ca, at 10.9×10¹⁴ cations/cm²", "family": "thinner and thicker dipole layers between amorphous silica and largely crystalline hafnia", "design": {"dopant": "B", "codopant": "Ca", "share": 50, "cations": 12}, "added_cations_1e14_per_cm2": {"B": 5.44, "Ca": 5.44}, "method": "Learned potentials made this structure. NEP89 quenched the two films, and PET-MAD relaxed them, and then, with every mass set to 25 u, melted the middle of the stack at 5000 K, held it at 3200 K for 4.5 ps, cooled it to 1400 K in 9 ps and then to 100 K, and relaxed it. r²SCAN at 500 eV (PAW, Γ point, dipole correction) then relaxed it for up to 12 steps, towards 0.12 eV/Å. Atoms tagged 0 stayed where the potentials put them, and those tagged 2 moved as one body. The undoped stacks' and crystalline oxides' values were calculated beforehand in the DFT code, with the same PAW files. A threshold shift is the vacuum step of a blank, which is the same stack with a layer of HfO₂, less this stack's. The blank's layer has as many cations as this one. What HSE06 adds to the blank is taken from a blank with eight. No cell was tested for whether bonds still join the silica to the hafnia.", "check_against_measurements": "At this dose the method failed its check. With La, Al and Y, mean shifts from the blank were 0.37 V off, where predicting no shift gives 0.29, though the three came out in the measured order. From the stack with no layer, which wasn't the check's zero, they were 0.20 V off. The measured values were interpolated or scaled from other doses, and the other elements and quantities are unchecked at this one. No measured shift was compared for B. No measured shift was compared for Ca.", "limits": "There is no silicon channel, gate metal or fixed charge, and the layer was put at the interface by hand. The potentials have no explicit long-range electrostatics. PET-MAD's energies favour large dipoles more than r²SCAN's do, so it probably exaggerates differences between layers. The slab's free faces can set its gap. The melt's height is fixed by an assumed volume for each oxide, which the added thickness mostly repeats.", "note": "This is one small glass. Its step scatters from glass to glass by 0.6 to 1.2 V, depending on the layer, so only the mean of many is a prediction. A state's shares are as the DFT code divides it among the atoms, and another division would give other shares.", "zero_of_the_shifts": "The blank only adds HfO₂ to HfO₂, which should shift nothing, yet its vacuum step lies 0.41 ± 0.05 V from that of the stack with no layer, for an unknown cause. So the zero of these shifts is unsure by about that much, and those from the blank were mostly more negative than the measured ones.", "threshold_shift_of_all_cells_V": {"mean": -0.853, "standard_error": 0.074, "cells": 128, "mean_from_the_stack_with_no_layer": -0.443}, "r2SCAN": {"vacuum_step_hafnia_less_silica_eV": 0.486, "slab_gap_eV": 3.837, "highest_filled_state_shares": {"O": 0.96, "Si": 0.0, "Hf": 0.04, "B": 0.0, "Ca": 0.0}, "lowest_empty_state_shares": {"O": 0.73, "Si": 0.26, "Hf": 0.0, "B": 0.0, "Ca": 0.01}, "threshold_shift_V": -2.264, "largest_force_left_eV_per_angstrom": 0.072, "dopants": {"B": {"effective_coordination_number": 2.87, "oxygen_bond_angstrom": 1.371, "share_of_its_oxygens_on_Si": 0.07, "share_of_its_oxygens_on_Hf": 0.47}, "Ca": {"effective_coordination_number": 5.21, "oxygen_bond_angstrom": 2.356, "share_of_its_oxygens_on_Si": 0.12, "share_of_its_oxygens_on_Hf": 0.62}}, "Si_O_Si_bridges": 47, "oxygens_on_one_Si": 2, "O_O_bonds": 0}, "structure_from_the_learned_potentials": {"cell_angstrom": [10.5, 10.5, 30.0], "elements": "O O O Si O O Si Si O O O O O O Si O O Si Si O O O Si O O Si Si Si Si O O O Si Si O O O O O O O O O Si O Si O O O O O O Si Si Si O Si O Si O Si O O Si O Si Si O O O O O O O Hf O O O Hf O O O Hf O O O O Hf Hf Hf O Hf Hf Hf O Hf Hf O Hf O Hf Hf O O O Hf Hf O O O O O Hf O O O Hf O O O Hf Hf O Hf O Hf Hf O O O O O O O O O Hf O O O O O O O B O O O O B Ca O O Ca B B O Ca O Ca O B O O B Ca O Ca O O O", "tags": "001010111011001110000110000011110101011110001100110011000111111100001100212122211211121222112121112111212212211112122212222121111112221122221212111111111111111111111111111", "positions_angstrom": [[1.993, 1.491, 9.018], [4.124, 2.274, 7.621], [1.947, 9.332, 12.343], [9.264, 4.665, 6.097], [8.524, 8.455, 9.816], [5.684, 2.677, 5.59], [4.723, 9.957, 9.68], [3.741, 3.987, 11.359], [8.627, 0.232, 10.782], [8.797, 4.752, 7.652], [7.427, 8.726, 12.166], [1.012, 5.774, 9.863], [2.145, 7.383, 8.081], [10.11, 0.345, 8.774], [6.42, 5.388, 10.67], [9.96, 9.035, 12.442], [3.446, 3.619, 9.831], [0.971, 0.713, 8.011], [4.201, 2.12, 6.016], [4.209, 0.537, 5.653], [8.827, 8.846, 6.107], [3.878, 2.632, 12.232], [8.794, 10.033, 9.31], [0.707, 1.694, 6.728], [6.186, 9.282, 6.086], [2.077, 8.446, 6.849], [9.853, 7.606, 6.416], [4.667, 9.713, 6.474], [4.73, 1.302, 11.868], [3.919, 7.987, 13.36], [7.786, 5.185, 11.523], [6.605, 4.659, 9.233], [0.854, 7.152, 9.046], [8.876, 3.982, 11.428], [7.365, 2.613, 7.721], [5.113, 4.838, 11.443], [4.688, 10.034, 8.063], [3.817, 8.962, 10.632], [0.957, 6.852, 12.319], [0.758, 8.33, 10.175], [4.286, 0.016, 12.757], [10.065, 7.369, 8.043], [2.804, 2.816, 5.442], [7.881, 3.848, 8.638], [4.5, 0.954, 10.295], [7.524, 1.819, 13.093], [1.689, 9.894, 7.453], [1.978, 3.761, 7.719], [10.372, 4.458, 11.751], [6.281, 6.968, 10.442], [3.549, 8.567, 6.173], [7.71, 10.076, 8.11], [3.558, 9.101, 12.277], [1.072, 5.457, 11.452], [2.926, 2.761, 8.588], [8.186, 3.61, 5.424], [1.425, 3.113, 6.334], [6.207, 9.523, 10.065], [8.613, 9.851, 12.172], [8.402, 0.468, 13.294], [7.099, 8.326, 10.621], [8.513, 2.953, 12.59], [6.291, 1.643, 12.083], [0.769, 8.412, 11.79], [9.304, 6.249, 5.68], [7.235, 2.443, 6.098], [7.643, 9.903, 6.499], [7.726, 0.898, 5.808], [8.761, 3.365, 9.923], [2.504, 4.868, 11.953], [0.268, 4.088, 5.764], [0.856, 7.983, 5.865], [8.312, 4.818, 24.524], [9.354, 8.332, 20.92], [1.768, 3.065, 24.148], [9.337, 3.051, 18.846], [8.31, 1.319, 24.519], [0.296, 10.067, 22.762], [9.682, 8.316, 23.049], [4.166, 1.391, 20.903], [6.927, 1.305, 20.706], [0.294, 3.068, 22.76], [5.468, 8.275, 19.097], [9.484, 1.33, 20.881], [9.432, 4.749, 20.934], [3.019, 10.073, 22.564], [1.327, 0.276, 17.761], [1.768, 10.066, 24.15], [1.768, 6.565, 24.143], [7.019, 6.566, 24.151], [4.131, 3.117, 18.919], [2.775, 3.092, 20.395], [4.434, 8.318, 23.046], [2.878, 10.004, 20.484], [3.062, 8.318, 24.516], [8.158, 10.027, 20.458], [8.111, 6.614, 20.441], [4.148, 8.286, 20.936], [7.015, 3.066, 24.148], [6.709, 10.215, 15.281], [8.008, 3.059, 20.477], [0.116, 4.762, 19.259], [0.62, 1.317, 24.576], [3.681, 5.351, 15.841], [3.063, 4.816, 24.514], [9.682, 1.316, 23.048], [0.143, 1.394, 19.116], [5.871, 8.32, 24.576], [5.544, 3.065, 22.758], [4.186, 6.595, 18.961], [1.663, 1.184, 20.431], [1.375, 3.094, 18.76], [5.446, 1.343, 19.263], [3.021, 6.568, 22.56], [1.642, 4.872, 20.63], [5.547, 6.568, 22.762], [4.43, 1.316, 23.048], [0.621, 4.819, 24.574], [6.685, 6.501, 18.928], [8.27, 10.067, 22.565], [7.018, 10.066, 24.148], [9.68, 4.817, 23.049], [8.313, 8.316, 24.522], [5.463, 4.839, 19.254], [0.622, 8.314, 24.574], [2.752, 6.666, 20.355], [7.707, 9.724, 17.109], [4.22, 10.066, 19.013], [5.442, 1.393, 17.136], [4.385, 3.164, 15.899], [6.881, 8.349, 20.558], [8.269, 6.566, 22.566], [0.297, 6.566, 22.754], [5.87, 4.816, 24.573], [6.112, 8.35, 17.118], [9.3, 6.283, 18.842], [4.433, 4.816, 23.044], [5.868, 1.316, 24.574], [3.016, 3.062, 22.561], [3.061, 1.318, 24.524], [4.161, 4.798, 20.881], [8.266, 3.07, 22.564], [1.736, 8.449, 20.036], [5.549, 10.068, 22.755], [4.674, 4.536, 16.232], [0.413, 4.982, 17.05], [5.799, 4.819, 16.957], [2.906, 9.578, 16.381], [1.26, 7.116, 16.302], [4.368, 1.954, 16.584], [2.127, 3.544, 16.395], [0.701, 4.572, 14.795], [6.981, 2.065, 14.607], [0.369, 8.575, 18.03], [2.455, 0.175, 16.942], [1.161, 6.192, 17.222], [1.52, 6.266, 18.55], [4.761, 9.03, 15.351], [9.319, 10.306, 18.738], [7.533, 3.19, 16.799], [3.064, 1.449, 16.621], [10.243, 4.772, 15.708], [6.91, 4.808, 20.716], [8.966, 8.35, 16.777], [7.305, 0.92, 15.364], [7.795, 6.484, 16.955], [8.906, 4.747, 15.803], [2.301, 6.421, 14.426], [6.654, 3.081, 18.909], [8.255, 1.09, 16.337], [6.748, 10.155, 18.867]]}, "structure_after_r2SCAN": {"cell_angstrom": [10.5, 10.5, 30.0], "elements": "O O O Si O O Si Si O O O O O O Si O O Si Si O O O Si O O Si Si Si Si O O O Si Si O O O O O O O O O Si O Si O O O O O O Si Si Si O Si O Si O Si O O Si O Si Si O O O O O O O Hf O O O Hf O O O Hf O O O O Hf Hf Hf O Hf Hf Hf O Hf Hf O Hf O Hf Hf O O O Hf Hf O O O O O Hf O O O Hf O O O Hf Hf O Hf O Hf Hf O O O O O O O O O Hf O O O O O O O B O O O O B Ca O O Ca B B O Ca O Ca O B O O B Ca O Ca O O O", "tags": "001010111011001110000110000011110101011110001100110011000111111100001100212122211211121222112121112111212212211112122212222121111112221122221212111111111111111111111111111", "positions_angstrom": [[1.993, 1.491, 9.018], [4.124, 2.274, 7.621], [1.958, 9.378, 12.322], [9.264, 4.665, 6.097], [8.526, 8.465, 9.81], [5.684, 2.677, 5.59], [4.737, 9.988, 9.684], [3.742, 4.013, 11.343], [8.618, 0.252, 10.772], [8.797, 4.752, 7.652], [7.437, 8.753, 12.161], [0.999, 5.782, 9.867], [2.145, 7.383, 8.081], [10.11, 0.345, 8.774], [6.419, 5.416, 10.649], [9.97, 9.067, 12.406], [3.45, 3.629, 9.816], [0.971, 0.713, 8.011], [4.201, 2.12, 6.016], [4.209, 0.537, 5.653], [8.827, 8.846, 6.107], [3.878, 2.664, 12.219], [8.791, 10.043, 9.315], [0.707, 1.694, 6.728], [6.186, 9.282, 6.086], [2.077, 8.446, 6.849], [9.853, 7.606, 6.416], [4.667, 9.713, 6.474], [4.746, 1.345, 11.856], [3.947, 8.038, 13.356], [7.782, 5.214, 11.503], [6.611, 4.68, 9.213], [0.854, 7.152, 9.046], [8.873, 4.011, 11.43], [7.365, 2.613, 7.721], [5.111, 4.865, 11.408], [4.688, 10.034, 8.063], [3.828, 9.003, 10.631], [0.977, 6.891, 12.307], [0.77, 8.346, 10.157], [4.288, 0.068, 12.734], [10.065, 7.369, 8.043], [2.804, 2.816, 5.442], [7.881, 3.848, 8.638], [4.536, 0.997, 10.275], [7.531, 1.857, 13.114], [1.689, 9.894, 7.453], [1.978, 3.761, 7.719], [10.359, 4.505, 11.76], [6.281, 6.997, 10.428], [3.549, 8.567, 6.173], [7.71, 10.076, 8.11], [3.572, 9.146, 12.282], [1.072, 5.488, 11.467], [2.926, 2.761, 8.588], [8.186, 3.61, 5.424], [1.425, 3.113, 6.334], [6.22, 9.553, 10.067], [8.62, 9.885, 12.172], [8.415, 0.506, 13.281], [7.102, 8.349, 10.622], [8.52, 2.98, 12.583], [6.302, 1.688, 12.089], [0.79, 8.445, 11.776], [9.304, 6.249, 5.68], [7.235, 2.443, 6.098], [7.643, 9.903, 6.499], [7.726, 0.898, 5.808], [8.763, 3.383, 9.924], [2.503, 4.885, 11.926], [0.268, 4.088, 5.764], [0.856, 7.983, 5.865], [8.419, 4.888, 24.545], [9.461, 8.404, 20.919], [1.875, 3.135, 24.169], [9.438, 3.116, 18.847], [8.417, 1.388, 24.54], [0.403, 10.136, 22.783], [9.79, 8.385, 23.07], [4.271, 1.46, 20.92], [7.029, 1.378, 20.731], [0.401, 3.137, 22.782], [5.566, 8.341, 19.145], [9.596, 1.403, 20.892], [9.539, 4.812, 20.945], [3.126, 10.143, 22.586], [1.433, 0.308, 17.796], [1.876, 10.136, 24.171], [1.876, 6.634, 24.164], [7.126, 6.635, 24.172], [4.233, 3.187, 18.937], [2.882, 3.16, 20.416], [4.542, 8.388, 23.067], [2.983, 10.073, 20.51], [3.17, 8.388, 24.537], [8.262, 10.094, 20.487], [8.213, 6.684, 20.464], [4.257, 8.358, 20.948], [7.122, 3.135, 24.169], [6.769, 10.289, 15.299], [8.116, 3.128, 20.502], [0.215, 4.824, 19.279], [0.727, 1.386, 24.597], [3.762, 5.424, 15.832], [3.17, 4.885, 24.535], [9.789, 1.386, 23.07], [0.251, 1.459, 19.137], [5.978, 8.389, 24.597], [5.652, 3.134, 22.779], [4.281, 6.66, 18.986], [1.769, 1.249, 20.446], [1.48, 3.16, 18.774], [5.553, 1.406, 19.299], [3.128, 6.637, 22.581], [1.744, 4.937, 20.644], [5.654, 6.637, 22.783], [4.537, 1.385, 23.069], [0.729, 4.888, 24.595], [6.783, 6.576, 18.954], [8.377, 10.136, 22.586], [7.125, 10.136, 24.169], [9.788, 4.886, 23.07], [8.42, 8.386, 24.543], [5.565, 4.909, 19.293], [0.729, 8.383, 24.596], [2.854, 6.732, 20.385], [7.794, 9.812, 17.142], [4.316, 10.137, 19.027], [5.553, 1.482, 17.155], [4.453, 3.235, 15.926], [6.982, 8.418, 20.596], [8.376, 6.636, 22.587], [0.404, 6.635, 22.775], [5.978, 4.886, 24.594], [6.205, 8.429, 17.145], [9.397, 6.348, 18.853], [4.541, 4.886, 23.065], [5.976, 1.385, 24.596], [3.123, 3.131, 22.582], [3.168, 1.387, 24.545], [4.263, 4.867, 20.899], [8.374, 3.139, 22.585], [1.842, 8.515, 20.077], [5.656, 10.137, 22.776], [4.753, 4.609, 16.243], [0.516, 5.054, 17.058], [5.876, 4.893, 16.968], [3.003, 9.66, 16.35], [1.317, 7.21, 16.342], [4.456, 2.029, 16.628], [2.209, 3.594, 16.415], [0.778, 4.696, 14.79], [7.012, 2.132, 14.62], [0.419, 8.615, 18.126], [2.555, 0.232, 16.965], [1.243, 6.274, 17.256], [1.606, 6.35, 18.576], [4.853, 9.056, 15.401], [9.404, 10.389, 18.746], [7.648, 3.275, 16.856], [3.16, 1.516, 16.685], [10.333, 4.874, 15.728], [7.011, 4.878, 20.742], [9.034, 8.432, 16.804], [7.346, 1.0, 15.399], [7.865, 6.573, 16.971], [8.998, 4.838, 15.822], [2.337, 6.516, 14.494], [6.761, 3.155, 18.94], [8.322, 1.178, 16.339], [6.844, 10.218, 18.907]]}, "run_times": ["melt and quench of 2 cells with the learned potential PET-MAD, 64 runs (171 atoms): 2,069 to 6,524 s each on 4 vCPUs (AMD EPYC, Intel Xeon).", "r²SCAN relaxation, 128 runs (171 atoms): 123 to 849 s each on 16 vCPUs (AMD EPYC, Intel Xeon).", "HSE06 single point, 4 runs (171 atoms): 473 to 707 s each on 16 vCPUs (AMD EPYC)."]}